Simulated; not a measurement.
{"formula": "MgAuAl2", "space_group": "Cmcm", "property": "optical response and colour of a metal", "method": {"name": "r²SCAN", "program": "dft", "known_error": "In our tests on 21 metals, its reflectance near 633 nm missed the measured one by 4 percentage points in the median, but by 19 to 28 in copper, TiN and AuAl₂, and in an earlier test by 38 in VN."}, "notes": ["The spectrum is that of independent particles, without local fields or spin–orbit coupling. The free electrons' damping isn't calculated, but taken as 0.1 eV. The transitions between bands are smeared by 0.1 eV, and their lifetimes, which would smooth peaks and dips, are left out.", "A reflectance is a flat surface's at normal incidence, and the colour is that of its mirror reflection in daylight. They and ε are means over polarisations. The film is free-standing and has that mean ε, and the sunlight is AM1.5G. The sphere is far smaller than the wavelength, and a value for a range is a mean over photon energy.", "r²SCAN puts the filled d bands of Au too high, so any transitions from them begin too low, in a true metal by some tenths of an eV.", "The lowest plasmon is taken as the first energy at which ε₁ rises through zero with an ε₂ under 2, or under 5 if that zero is sharp. The strongest peak of energy loss can lie far higher. Over 8 eV ε₁ often grazes zero, so the plasmon can be many eV wide, and another zero could have counted. Its energy hasn't been tested against measurement."], "values": {"unscreened_plasma_energy_of_free_electrons_eV": 6.04, "least_unscreened_plasma_energy_over_polarisations_eV": 4.68, "polarisation_of_plasmon_and_onset": "along c", "lowest_plasmon_eV": 13.98, "interband_onset_eV": null, "reflectance_percent": {"450 nm": 63, "550 nm": 61, "633 nm": 59, "650 nm": 58}, "permittivity_at_633_nm": {"ε1": 1.1, "ε2": 26}, "interband_ε2": {"0.5 eV": 22, "0.75 eV": 27, "1 eV": 29, "1.25 eV": 22, "1.5 eV": 21, "2 eV": 26, "3 eV": 21, "5 eV": 3.4}, "colour_CIELAB": {"L*": 82, "a*": 0, "b*": -2, "C*": 2}, "sunlight_absorbed_by_an_opaque_piece_percent": 36, "daylight_through_a_10_nm_film_percent": 15, "width_of_hyperbolic_range_eV": 0.0, "absorption_of_a_small_sphere_in_water_um2_per_um3": {"400 to 700 nm": 10, "700 to 1350 nm": 5.1}, "mean_interband_ε2_from_800_to_2500_nm": 24}, "structure": {"cell": {"a": 4.11, "b": 9.387, "c": 7.439}, "sites": [["Mg", "4c", 0, 0.0698, 0.25], ["Au", "4c", 0, 0.7832, 0.25], ["Al", "8f", 0, 0.36, 0.0514]], "relaxed_in": "r²SCAN", "starting_structure": "a calculated one from the Alexandria database"}, "ground_state": {"method": "r²SCAN", "program": "dft", "energy_above_hull_meV_per_atom": 0, "magnetic_order": "none"}, "notes_on_the_results": {"notes": ["The DFT code found the electrons' ground state again for the spectrum, with its own PAW datasets, at the structure that an earlier build had relaxed. The spectrum's ε₁ includes, at each photon energy, the part from the empty bands above those that are summed, and from the atoms' cores where their datasets allow that.", "The free electrons' plasma energy is 6.04 eV (6.2 along a, 4.7 along b and 7.0 along c). The plasmon is given for light polarised along c, where the crystal conducts best. With the transitions between bands, the lowest plasmon lies at 13.98 eV, where that polarisation's ε₁ rises through zero and ε₂, with the free electrons' part, is 0.79.", "Up to 8 eV, the mean ε₂ of the transitions between bands has local peaks of 29 at 0.9 eV and 28 at 2.2 eV. For light polarised along c, the ε₂ of the transitions between bands is already over 1 at 0.3 eV, the lowest energy that is looked at, so no onset is given. A clear window, in which it stays under 1 just above the plasmon, is looked for only where the plasmon lies under 5 eV.", "At 633 nm, by axis, ε is 4.1 + 23i along a, 11 + 29i along b and −12 + 27i along c. Depending on the polarisation, it reflects 53% along a, 55% along b and 68% along c, a contrast of 14 points by the unrounded values.", "The absorption of a small sphere of it in water has no strong, clear peak between 0.5 and 5 eV, but rises to 104 μm² per μm³ by 5 eV. The sphere's plasmon needs ε₁ near −3.5 and a small ε₂.", "From 0.99 eV to 2.35 eV, ε₁ is negative for one polarisation and positive for another. But to count as hyperbolic it has to be larger in size than ε₂ in both, and no such range is 0.05 eV wide. Within that stretch it comes nearest at 1.40 eV, where ε is −7.3 + 16i along a, 9.4 + 21i along b and −9.5 + 27i along c."]}, "run_times": {"this_property": ["r²SCAN single point with independent-particle optics (8 atoms, 480 k-points, 44 empty bands, k·p interpolation between 240 of the k-points): 43 s on 16 vCPUs (Intel Xeon)."]}}